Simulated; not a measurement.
{"formula": "LuBi(BO3)2", "space_group": "R-3", "property": "refractive index and optical absorption", "method": {"name": "r²SCAN by independent particles, moved to HSE06's gap, without excitons, local fields, phonons or spin–orbit coupling", "program": "dft", "known_error": "In our tests on 54 crystals with direct gaps over 1.2 eV, it missed the refractive index measured below the gap by 3% on average, while Abbe numbers were about a quarter too high, and absorption near the edge was often only half the measured."}, "notes": ["If p, d or f levels of Bi form a band edge, spin–orbit coupling mixes them, which can brighten a weak or forbidden transition, though not one that parity forbids, and can shrink the spread between polarisations.", "r²SCAN puts lutetium's filled 4f level too high, so it may form the valence top here or mix into it, where a real crystal's doesn't.", "The onsets share the error of HSE06's gap. In our tests on 56 compounds of Tl, Pb or Bi, HSE06 without spin–orbit coupling missed the measured gap by 0.5 eV on average, and was usually too wide.", "Coordinates of k are in the reciprocal axes of the conventional cell.", "The remaining notes are on the crystal's structure and ground state.", "With spin–orbit coupling a gap in r²SCAN is usually too narrow, so it needn't be nearer the real one than the gap without."], "caution": "Some of these results are doubtful; see the notes after them.", "structure": {"cell": {"a": 5.025, "c": 16.617}, "sites": [["Lu", "3a", 0, 0, 0], ["Bi", "3b", 0, 0, 0.5], ["B", "6c", 0, 0, 0.2528], ["O", "18f", 0.0215, 0.2844, 0.7473]], "relaxed_in": "r²SCAN", "starting_structure": "a calculated one, made by putting other elements into a structure from the Materials Project or the Crystallography Open Database and relaxing it with the learned potential PET-OMat"}, "values": {"refractive_index_at_long_wavelengths": 1.95, "electronic_permittivity": 3.8, "refractive_index_at_589_nm": 1.99, "refractive_index_at_589_nm_by_polarisation": {"across c": 2.02, "along c": 1.94}, "birefringence_at_long_wavelengths": 0.071, "birefringence_at_589_nm": 0.078, "abbe_number": 34, "onset_of_direct_absorption_at_1_per_μm_eV": 5.38, "onset_above_band_gap_eV": 0.13, "onset_of_direct_absorption_at_10_per_μm_eV": 5.5, "direct_absorption_at_589_nm_per_μm": 0, "efficiency_of_an_ideal_solar_cell_0.5_μm_thick_by_direct_absorption_percent": 0.0}, "ground_state": {"method": "r²SCAN", "program": "dft", "energy_above_hull_meV_per_atom": 11, "magnetic_order": "none"}, "notes_on_the_results": {"notes": ["Every transition is moved up by 0.86 eV, which makes the least direct gap 5.38 eV, as in HSE06. The band gap in HSE06 is 5.25 eV, and without phonons nothing is absorbed between the two.", "The transition across r²SCAN's least direct gap, at the zone-boundary point k = (0.5, 0, 0.5), is weak: its Kane energy 2|p|²/m is 0.72 eV, as a mean over polarisations (1.1 across c and 0.00 along c). The first transition at that point whose mean Kane energy is 1 eV or more lies 0.67 eV higher.", "Some polarisation reaches 1 per μm at 5.38 eV, and at 5.53 eV all of them do, a spread of 0.15 eV. By axis, it is first reached at 5.38 eV across c and 5.53 eV along c.", "Up to 12 eV, the mean ε₂, smoothed by 0.1 eV, has 5 peaks, of which the lowest in energy and the most prominent are 4.2 at 6.1 eV, 5.2 at 7.9 eV, 4.6 at 8.7 eV and 3.7 at 9.7 eV.", "Spin–orbit coupling, which is left out, narrows the least direct gap by 0.93 eV, and may move the onsets by as much.", "The remaining notes are on the crystal's structure and ground state.", "Without spin–orbit coupling, a wide gap in r²SCAN of an oxide of Bi is typically within about 10% of the measured edge of absorption."]}, "run_times": {"this_property": ["HSE06 single point with band energies (10 atoms, 50 k-points, bands at 3 k-points): 19 s on 16 vCPUs (Intel Xeon).", "r²SCAN single point with independent-particle optics (10 atoms, 196 k-points, 74 bands, k·p interpolation between the k-points): 38 s on 4 vCPUs (Intel Xeon).", "r²SCAN single point with independent-particle optics (10 atoms, 196 k-points, 1 k-point for the optics, 24 empty bands): 13 s on 4 vCPUs (Intel Xeon).", "Together these used 8.5 vCPU-minutes."]}}